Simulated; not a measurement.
{"formula": "CeMgPN", "space_group": "R-3m", "property": "band gap", "method": {"name": "HSE06, without phonons or spin–orbit coupling, but for the values that name the coupling", "program": "dft", "known_error": "In our three tests on gaps that end in an empty f level, HSE06 without spin–orbit coupling lay 0 to 1.1 eV above the measured optical gap."}, "values": {"band_gap_eV": 1.75, "gap_type": "direct", "valence_top_at": "Γ", "conduction_bottom_at": "Γ", "least_direct_gap_eV": 1.75, "band_gap_with_spin_orbit_eV": 1.71}, "structure": {"cell": {"a": 4.078, "c": 30.795}, "sites": [["Ce", "6c", 0, 0, 0.1224], ["Mg", "6c", 0, 0, 0.3021], ["P", "6c", 0, 0, 0.3894], ["N", "6c", 0, 0, 0.1941]], "relaxed_in": "r²SCAN", "starting_structure": "a calculated one, made by putting other elements into a structure from the Materials Project or the Crystallography Open Database and relaxing it with the learned potential PET-OMat"}, "ground_state": {"method": "r²SCAN", "program": "dft", "energy_above_hull_meV_per_atom": 55, "band_gap_eV": 1.02, "magnetic_order": "none"}, "notes_on_the_results": {"notes": ["The gap with spin–orbit coupling is HSE06's, less the 0.04 eV that the coupling takes from the gap in r²SCAN on this structure."]}, "run_times": {"this_property": ["HSE06 single point with band energies (8 atoms, 98 k-points, bands at 5 k-points): 57 s on 16 vCPUs (Intel Xeon).", "r²SCAN+SOC single point with band energies (8 atoms, 100 k-points, with a search for the band edges over many further k-points): 10 s on 16 vCPUs (Intel Xeon).", "Together these used 18 vCPU-minutes.", "Of these, the runs added for a study of the band edges with spin–orbit coupling (methods run: r²SCAN+SOC) used 2.7 vCPU-minutes.", "A calculation may also rest on runs that weren't added for it."]}}